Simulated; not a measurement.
{"formula": "Tl2CuPdF6", "space_group": "I4/mmm", "property": "altermagnetism and spin splitting", "method": {"name": "r²SCAN+U (U = 3 eV on Cu)", "program": "dft", "known_error": "Its classing of a given order agreed with a second analysis for all 137 antiferromagnets in our tests, so it is as sure as the calculated order and structure."}, "notes": ["In the calculated order, spins are opposed in all of the Cu–Pd pairs at 4.11 Å and in none at 4.42 Å. The real crystal's pattern can be another.", "The values leave out spin–orbit coupling.", "The remaining notes are on the crystal's structure and ground state.", "r²SCAN+U can choose the wrong magnetic order, or give one to a crystal that really has none.", "Where Cu is beyond divalent, the gap and the moments can be false: r²SCAN with a U gave both to LaCuO₃, whose films are paramagnetic metals (Wang et al., arXiv:2504.07369, 2025).", "With a U, an order of the d orbitals can distort a crystal far more than it really does."], "caution": "The crystal's structure or ground state is in some doubt; see the notes after the results.", "structure": {"cell": {"a": 5.818, "c": 8.831}, "sites": [["Tl", "4d", 0, 0.5, 0.25], ["Cu", "2a", 0, 0, 0], ["Pd", "2b", 0, 0, 0.5], ["F", "4e", 0, 0, 0.2569], ["F", "8h", 0.2346, 0.2346, 0]], "relaxed_in": "r²SCAN+U (U = 3 eV on Cu)", "starting_structure": "a calculated one from the Open Quantum Materials Database"}, "values": {"is_altermagnet": false, "largest_spin_moment_within_a_sphere_μB": 1.34}, "ground_state": {"method": "r²SCAN+U", "program": "dft", "energy_above_hull_meV_per_atom": 10, "magnetic_order": "antiferromagnetic"}, "notes_on_the_results": {"notes": ["It isn't an altermagnet, since a translation takes one spin's atoms to the other's, which makes the two spins' bands the same at every k-point. None of the orders that were searched is one.", "The remaining notes are on the crystal's structure and ground state.", "The crystal's relaxation began in space group Fm-3m with 10 atoms in the primitive cell, and didn't keep that symmetry.", "The crystal has moments on Pd, which has no U, and in our tests on such compounds the gap in r²SCAN+U was typically a third of HSE06's."]}}